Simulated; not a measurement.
{"formula": "C7H3O2N2Cl", "space_group": "P-1", "property": "Bader charges", "method": {"name": "r²SCAN+rVV10, with Bader's analysis of the density", "program": "our DFT code", "known_error": "In our tests on over 100 crystals, our DFT code's and VASP's mean charges of an element differed by 0.01 e in the median, and by about 0.3 e at most, in perchlorates, where our DFT code's match a calculation with all the electrons."}, "notes": ["Sites are numbered by element in the order of the structure's list, and are given only where an element's atoms differ by 0.05 e or more.", "A Bader charge is not an oxidation state: in a salt it's usually smaller, and in an alloy it also counts how the atoms share the space.", "Our own script averages the atoms' charges, and gives any maximum of the density on a bond between two like atoms of a non-metal or metalloid to those atoms.", "The remaining notes are on the crystal's structure and ground state.", "In a crystal of molecules, the gap in r²SCAN+rVV10 was typically 35 to 45% narrower than by G₀W₀ in our tests."], "caution": "The crystal's structure or ground state is in some doubt; see the notes after the results.", "structure": {"cell": {"a": 7.014, "b": 7.664, "c": 7.437, "alpha": 110.58, "beta": 91.28, "gamma": 105.16}, "sites": [["C", "2i", 0.0556, 0.1775, 0.2895], ["C", "2i", 0.1009, 0.8764, 0.2851], ["C", "2i", 0.095, 0.218, 0.7971], ["C", "2i", 0.1384, 0.9143, 0.7987], ["C", "2i", 0.1779, 0.0756, 0.3313], ["C", "2i", 0.2147, 0.1135, 0.8396], ["C", "2i", 0.4147, 0.2109, 0.9286], ["H", "2i", 0.1952, 0.7943, 0.3112], ["H", "2i", 0.155, 0.3728, 0.8308], ["H", "2i", 0.2272, 0.8309, 0.8328], ["O", "2i", 0.0944, 0.4494, 0.2143], ["O", "2i", 0.2065, 0.4887, 0.5044], ["N", "2i", 0.1259, 0.3878, 0.3394], ["N", "2i", 0.4235, 0.7098, 0.9969], ["Cl", "2i", 0.423, 0.1888, 0.4253]], "relaxed_in": "r²SCAN+rVV10", "starting_structure": "a measured one from the Crystallography Open Database"}, "values": {"mean_charges_e": {"C": 0.22, "H": 0.15, "O": -0.46, "N": -0.43, "Cl": -0.16}, "charges_of_unlike_sites_e": {"C1": 0.26, "C2": 0.05, "C3": 0.02, "C4": 0.04, "C5": 0.1, "C6": 0.1, "C7": 0.94, "N1": 0.39, "N2": -1.26}, "mean_basin_volumes_Å3": {"C": 9.9, "H": 5.6, "O": 15.8, "N": 15.1, "Cl": 28.9}}, "ground_state": {"method": "r²SCAN+rVV10", "program": "our DFT code", "energy_above_hull_meV_per_atom": 528, "magnetic_order": "none"}, "notes_on_the_results": {"notes": ["The remaining notes are on the crystal's structure and ground state.", "The crystal's relaxation moved far from the starting structure.", "Its volume ends 7% smaller than in the measured structure from which it began. The calculation leaves out thermal and zero-point expansion."]}, "run_times": {"this_property": ["Our DFT code, r²SCAN+rVV10 single point with Bader charges (30 atoms, 120 k-points): 20 s on 16 vCPUs (AMD EPYC)."]}}